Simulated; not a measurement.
{"material": "AlN with B on 12.5% of the cation sites and Gd on 12.5% of the cation sites, stress-free", "wanted": "its permittivity, stiffness and piezoelectric constants", "series": ["AlN with 6 B on cation sites and 6 X on cation sites, in a cell of 48 formula units, stress-free: the element X changes", "AlN with n B on cation sites and n Gd on cation sites, in a cell of 48 formula units, stress-free: the number n changes", "AlN with 6 X on cation sites and 6 Gd on cation sites, in a cell of 48 formula units, stress-free: the element X changes"], "method": "Plane-wave PAW DFT in our DFT code, at 0 K, in a neutral periodic cell of 48 formula units, Al36B6Gd6N48, with a smooth cutoff centred at 570 eV (510 in HSE06). Structures were searched with the learned potential PET-MAD, and relaxed on the forces of r²SCAN+rVV10. The cations are in one fixed quasi-random arrangement. The cell's a and c are relaxed, and it keeps its hexagonal shape. The 4f shell of Gd is held in the core. Values in r²SCAN, PBEsol, LDA and HSE06 are each relaxed again in that functional, on its own lattice. Gaps are between the last filled and the first empty level on four k-points that include Γ, after a search for lower electronic states. Optical permittivities and Born charges are by perturbation theory, on k-points that our DFT code refines. The ions' harmonic response, the stiffness and the Berry phases are by finite differences on the k-point (¼, ¼, ¼), and in HSE06 on those four points.", "definitions": "Permittivities are relative and at fixed strain, stiffnesses are at fixed field, and piezoelectric constants are the proper ones. All are those of one domain, with no part from moving walls, hopping defects or a change of phase. Axis 3 is c, from a cation to the anion that it bonds along c, and the tensors are averaged about it. d33f = e33/C33 and e31f = e31 − e33·C13/C33 are a clamped film's, kt² = e33²/(e33² + ε₀·ε33·C33), and the sound speed is the longitudinal one at open circuit. The effective polar frequency is that at which one vibration with all the Born charges' strength would give the ions' part of the permittivity. The shifts are means along axis 3, for a field or a strain along it, and linearity is tested only there. Coordinations are Hoppe's effective ones.", "known_errors": ["Mean errors of r²SCAN+rVV10 against measurements at room temperature, with marks that were set beforehand: undoped wurtzites' stiffness, 5% on 15 values (mark 10%); undoped wurtzites' piezoelectric constants, 17% on 6 values (mark 20%); undoped wurtzites' static permittivity, 8% on 5 values (mark 15%); AlScN's stiffness, 5% on 14 values (mark 10%) and 8% on 6 changes with doping (mark 50%); AlScN's piezoelectric constants e, 10% on 11 values (mark 20%) and 22% on 2 changes with doping (mark 50%); AlScN's piezoelectric constants d, 13% on 7 values (mark 30%); d33 in wurtzite alloys other than AlScN, 57% on 4 values (mark 30%), which misses; their gain in d33, 37% on 6 changes with doping (mark 50%); AlN alloys' coupling, 36% on 7 values (mark 30%) and 65% on 2 changes with doping (mark 50%), which misses; AlN alloys' sound speed, 6% on 5 values (mark 7%) and 20% on 3 changes with doping (mark 50%); AlN alloys' static permittivity, 19% on 8 values (mark 20%); wurtzites' optical permittivity, 12% on 11 values (mark 10%) and 37% on 5 changes with doping (mark 50%), which misses.", "For AlN and its alloys alone, the sizes were off by these amounts: static permittivity −35 to +15% (9 values); constants e −13 to +24% (14 values); constants d −22 to +28% (9 values); coupling −4 to +94% (7 values); stiffness −16 to +14% (19 values); optical permittivity −6 to −3% (3 values).", "Most alloys' measured values are films' or resonators', and laboratories differ by up to about half, so that error may not all be the method's. Strained films, GaN's piezoelectric constants and hosts other than AlN, GaN and ZnO weren't checked against measurements.", "Against denser k-meshes, in three alloys, the semilocal permittivities, stiffnesses and e33 moved by 0.2% at most, and the shears' e by under 2%.", "In 8 polar cells VASP, along our DFT code's patterns of shifts, differed on average by 12.6% in the ions' part of ε33, 1.2% in e33 and 0.3% in C33.", "In 12 nitride alloys, the standard deviation between two or three quasi-random arrangements was 0 to 8% in e33, 1 to 12% in d33f and 0 to 5% in ε33."], "phases": {"wurtzite": {"static_permittivity_33": {"r²SCAN+rVV10": 11.21, "r²SCAN": 11.22, "PBEsol": 12.15, "LDA": 11.98, "HSE06": 11.09}, "static_permittivity_11": {"r²SCAN+rVV10": 10.11, "r²SCAN": 10.14, "PBEsol": 10.68, "LDA": 10.49, "HSE06": 9.89}, "optical_permittivity_33": {"r²SCAN+rVV10": 4.91, "r²SCAN": 4.89, "PBEsol": 5.39, "LDA": 5.31, "HSE06": 4.74}, "optical_permittivity_11": {"r²SCAN+rVV10": 4.83, "r²SCAN": 4.81, "PBEsol": 5.29, "LDA": 5.22, "HSE06": 4.65}, "e33_C_per_m2": {"r²SCAN+rVV10": 1.56, "r²SCAN": 1.53, "PBEsol": 1.56, "LDA": 1.56, "HSE06": 1.59}, "e31_C_per_m2": {"r²SCAN+rVV10": -0.58, "r²SCAN": -0.55, "PBEsol": -0.62, "LDA": -0.65, "HSE06": -0.59}, "e15_C_per_m2": {"r²SCAN+rVV10": -0.46, "r²SCAN": -0.43, "PBEsol": -0.48, "LDA": -0.5, "HSE06": -0.45}, "d33_pm_per_V": {"r²SCAN+rVV10": 8.7, "r²SCAN": 8.4, "PBEsol": 10.4, "LDA": 10.4, "HSE06": 9.0}, "d31_pm_per_V": {"r²SCAN+rVV10": -3.9, "r²SCAN": -3.8, "PBEsol": -4.7, "LDA": -4.7, "HSE06": -4.0}, "d15_pm_per_V": {"r²SCAN+rVV10": -5.5, "r²SCAN": -5.1, "PBEsol": -6.1, "LDA": -6.3, "HSE06": -5.2}, "d33f_pm_per_V": {"r²SCAN+rVV10": 5.42, "r²SCAN": 5.3, "PBEsol": 6.08, "LDA": 5.93, "HSE06": 5.57}, "e31f_C_per_m2": {"r²SCAN+rVV10": -1.24, "r²SCAN": -1.17, "PBEsol": -1.33, "LDA": -1.39, "HSE06": -1.25}, "thickness_coupling_kt2_percent": {"r²SCAN+rVV10": 7.9, "r²SCAN": 7.6, "PBEsol": 8.1, "LDA": 8.0, "HSE06": 8.3}, "C33_GPa": {"r²SCAN+rVV10": 289, "r²SCAN": 289, "PBEsol": 256, "LDA": 263, "HSE06": 286}, "C11_GPa": {"r²SCAN+rVV10": 288, "r²SCAN": 286, "PBEsol": 270, "LDA": 282, "HSE06": 287}, "C12_GPa": {"r²SCAN+rVV10": 126, "r²SCAN": 121, "PBEsol": 122, "LDA": 129, "HSE06": 123}, "C13_GPa": {"r²SCAN+rVV10": 121, "r²SCAN": 118, "PBEsol": 117, "LDA": 124, "HSE06": 120}, "C44_GPa": {"r²SCAN+rVV10": 84, "r²SCAN": 85, "PBEsol": 78, "LDA": 80, "HSE06": 86}, "sound_speed_along_c_km_per_s": {"r²SCAN+rVV10": 8.62, "r²SCAN": 8.64, "PBEsol": 8.15, "LDA": 8.15, "HSE06": 8.61}, "gap_eV": {"r²SCAN+rVV10": 3.06, "r²SCAN": 3.03, "PBEsol": 2.58, "LDA": 2.66, "HSE06": 3.74}, "lattice_constants_A": {"r²SCAN+rVV10": [3.166, 5.016], "r²SCAN": [3.172, 5.025], "PBEsol": [3.172, 5.013], "LDA": [3.147, 4.972], "HSE06": [3.17, 5.01]}, "what_explains_them_in_r²SCAN+rVV10": {"c_over_a": 1.584, "mean_u": 0.3804, "least_and_most_buckling_of_a_column_A": [0.4, 0.86], "volume_per_cation_site_A3": 21.77, "density_g_per_cm3": 4.214, "by_element": {"Al": {"coordination": 3.9, "bond_A": 1.898, "bader_charge_e": 2.49, "born_charge_11_33_e": [2.6, 2.73], "shift_against_N_pm_per_MV_per_cm": 0.25, "shift_against_N_pm_per_percent_of_strain": 0.86}, "Gd": {"coordination": 4.0, "bond_A": 2.228, "bader_charge_e": 1.88, "born_charge_11_33_e": [3.34, 3.39], "shift_against_N_pm_per_MV_per_cm": 0.44, "shift_against_N_pm_per_percent_of_strain": 2.65}, "B": {"coordination": 3.1, "bond_A": 1.529, "bader_charge_e": 2.24, "born_charge_11_33_e": [2.23, 2.43], "shift_against_N_pm_per_MV_per_cm": 0.15, "shift_against_N_pm_per_percent_of_strain": -0.25}, "N": {"coordination": 2.9, "bond_A": 1.794, "bader_charge_e": -2.38, "born_charge_11_33_e": [-2.65, -2.77]}}, "largest_shear_stress_that_the_held_shape_leaves_GPa": 2.3, "effective_polar_frequency_11_33_per_cm": [575, 552], "ions'_part_of_the_permittivity_33": {"linear": 6.3, "between fields of ±1 MV/cm": 6.28}, "with_the_ions_clamped": {"e33_C_per_m2": -0.55, "C33_GPa": 440}, "ions'_part_of_e33_C_per_m2": {"linear": 2.11, "between strains of ±0.5%": 2.11}}}}, "changes": {"from": "AlN, stress-free", "the wurtzite phase's static permittivity along c": {"r²SCAN+rVV10": 2.06, "r²SCAN": 2.05, "PBEsol": 2.36, "LDA": 2.45, "HSE06": 1.94, "methods_agree_on_the_sign": "yes"}, "the wurtzite phase's e33, in C/m²": {"r²SCAN+rVV10": 0.05, "r²SCAN": 0.07, "PBEsol": -0.03, "LDA": -0.08, "HSE06": 0.06, "methods_agree_on_the_sign": "no"}, "the wurtzite phase's d33 with its plane clamped, in pm/V": {"r²SCAN+rVV10": 1.5, "r²SCAN": 1.49, "PBEsol": 1.6, "LDA": 1.5, "HSE06": 1.55, "methods_agree_on_the_sign": "yes"}, "the wurtzite phase's thickness coupling kt², in %": {"r²SCAN+rVV10": 1.1, "r²SCAN": 1.2, "PBEsol": 0.5, "LDA": 0.1, "HSE06": 1.2, "methods_agree_on_the_sign": "too close to tell"}, "the wurtzite phase's C33, in GPa": {"r²SCAN+rVV10": -95, "r²SCAN": -95, "PBEsol": -98, "LDA": -108, "HSE06": -95, "methods_agree_on_the_sign": "yes"}}, "r²SCAN+rVV10_structure_of_the_wurtzite_phase": {"cell_A": [[9.498, 0.0, 0.0], [0.0, 10.967, 0.0], [0.0, 0.0, 10.032]], "fractional_positions": {"Al": "0.9979 0.0135 0.0015; 0.1624 0.2399 0.9930; 0.0001 0.1642 0.2507; 0.1701 0.4069 0.2392; 0.9904 0.0033 0.4992; 0.1550 0.2458 0.5008; 0.9979 0.1680 0.7508; 0.1781 0.4103 0.7624; 0.0079 0.5024 0.9949; 0.0074 0.6767 0.2536; 0.1743 0.9339 0.2558; 0.9986 0.4969 0.5109; 0.1673 0.7630 0.5139; 0.9992 0.6670 0.7484; 0.1478 0.9296 0.7323; 0.3293 0.1601 0.2578; 0.5049 0.3972 0.2534; 0.4960 0.2262 0.5123; 0.3457 0.4857 0.9948; 0.5012 0.7703 0.9707; 0.4954 0.9292 0.2322; 0.5001 0.7514 0.5153; 0.4709 0.9215 0.7333; 0.8344 0.2455 0.9996; 0.6694 0.1560 0.2543; 0.6688 0.9833 0.4936; 0.8257 0.2433 0.5109; 0.6612 0.1442 0.7471; 0.8316 0.4097 0.7559; 0.6685 0.5072 0.9950; 0.8361 0.7524 0.9971; 0.8459 0.9178 0.2437; 0.6625 0.4877 0.5238; 0.8361 0.7461 0.5104; 0.6681 0.6681 0.7483; 0.8230 0.9168 0.7538", "Gd": "0.1863 0.7664 0.9759; 0.4920 0.2199 0.9834; 0.3304 0.6657 0.2428; 0.3343 0.4922 0.5129; 0.8406 0.4210 0.2542; 0.6551 0.6885 0.2570", "B": "0.3004 0.0049 0.9277; 0.2776 0.0310 0.5162; 0.3266 0.1584 0.7388; 0.5137 0.4562 0.7834; 0.3909 0.6402 0.7803; 0.7235 0.0147 0.0164", "N": "0.0047 0.0054 0.1901; 0.1651 0.2422 0.1849; 0.9901 0.1664 0.4421; 0.1405 0.4024 0.4276; 0.9792 0.0073 0.6867; 0.1803 0.2476 0.6901; 0.9955 0.1733 0.9376; 0.1741 0.4084 0.9448; 0.0344 0.5193 0.1795; 0.1505 0.7758 0.2033; 0.0014 0.6642 0.4480; 0.1744 0.9406 0.4546; 0.0115 0.4948 0.6999; 0.1481 0.7651 0.6986; 0.9868 0.6606 0.9321; 0.1551 0.9553 0.9180; 0.3319 0.0086 0.1923; 0.5017 0.2333 0.2110; 0.3173 0.1507 0.4498; 0.5215 0.3910 0.4438; 0.3082 0.0193 0.6621; 0.4780 0.2096 0.7035; 0.3000 0.1402 0.8960; 0.5145 0.4213 0.9223; 0.3423 0.4651 0.1824; 0.4864 0.7816 0.1487; 0.3315 0.6859 0.4611; 0.5340 0.8897 0.4136; 0.3715 0.5066 0.7312; 0.4845 0.7379 0.7101; 0.3690 0.6466 0.9225; 0.4210 0.9220 0.9094; 0.6829 0.9999 0.1629; 0.8321 0.2309 0.1866; 0.6681 0.1511 0.4466; 0.8303 0.4133 0.4807; 0.6539 0.9809 0.6845; 0.8235 0.2436 0.6999; 0.6965 0.1286 0.9394; 0.8359 0.4144 0.9499; 0.6426 0.4971 0.1783; 0.8535 0.7579 0.1823; 0.6651 0.6546 0.4852; 0.8413 0.9081 0.4351; 0.6507 0.4913 0.7155; 0.8319 0.7513 0.6978; 0.6705 0.6764 0.9389; 0.8256 0.9256 0.9494"}}, "run_times": ["one phase's search with PET-MAD, and its r²SCAN+rVV10 relaxations in our DFT code, 2 runs (96 atoms): 231 to 262 s each on 8 vCPUs (Intel Xeon).", "r²SCAN+rVV10 relaxations and responses to fields and strains, for 1 phase, in our DFT code (96 atoms): 823 s on 16 vCPUs (Intel Xeon).", "the phases relaxed again in r²SCAN, in our DFT code, with steps from PET-MAD (96 atoms): 51 s on 8 vCPUs (Intel Xeon).", "r²SCAN relaxations and responses to fields and strains, for 1 phase, in our DFT code (96 atoms): 741 s on 16 vCPUs (Intel Xeon).", "the phases relaxed again in PBEsol, in our DFT code, with steps from PET-MAD (96 atoms): 72 s on 8 vCPUs (Intel Xeon).", "PBEsol relaxations and responses to fields and strains, for 1 phase, in our DFT code (96 atoms): 505 s on 16 vCPUs (Intel Xeon).", "the phases relaxed again in LDA, in our DFT code, with steps from PET-MAD (96 atoms): 65 s on 8 vCPUs (Intel Xeon).", "LDA relaxations and responses to fields and strains, for 1 phase, in our DFT code (96 atoms): 244 s on 16 vCPUs (Intel Xeon).", "HSE06 relaxations and responses to fields and strains, for 1 phase, in our DFT code (96 atoms): 8,435 s on 16 vCPUs (AMD EPYC)."]}